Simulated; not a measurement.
{"fragment": "SiHCl2", "formula": "SiHCl2", "covered_by": "CH2CHCH2*, 3 in the cell, or 2.9 a nm²", "face": "δ-Ni₂Si(100)", "about": "Part of a network of reactions for the thermal atomic layer deposition of Ni2Si on itself. The slab was cut from the crystal at rev-vdW-DF2's lattice (a = 5.016, b = 3.715, c = 7.040 Å), and is 6.9 Å thick, with its lowest 44% of atoms held and Ni outermost. In rev-vdW-DF2 it had the lowest surface energy, by only 1 to 3%, of 57 endings of 9 low-index faces that aren't polar, each in its smallest cell, at chemical potentials midway between those of the film's equilibria with its two neighbouring solids. In rev-vdW-DF2's tests of this slab with Cl, CO and an adatom, a finer k-mesh than the energies' moved an energy of adsorption by up to 0.007 eV (0.5%), a wider cell (where the site was the same) by 0.009 eV (0.7%), and more held layers by 0.07 eV (5.0%), where the percentages are of those energies' mean size. The film is taken to be this form of the crystal, though it may grow in another, or be amorphous.", "method": "Plane-wave PAW DFT in our DFT code. rev-vdW-DF2 made the structures and vibrations, from starts that learned potentials proposed, and r²SCAN+rVV10, optB88-vdW and RPBE are single points on those structures. optB88-vdW is close kin to rev-vdW-DF2, so their agreement shows little. RPBE has no dispersion, so it binds large fragments too weakly, to the slab and to each other. A star marks what is adsorbed. Energies are electronic, with no zero-point energy unless they say so. PET-MAD ran with D3 dispersion. The slab is Ni48Si24, with its lowest 32 atoms held, in a cell of 1.05 nm² by 22.5 Å, with a dipole correction. Its k-mesh is 2×2 shifted for structures and 3×3 for energies, which are extrapolated from a Gaussian smearing of 0.2 eV. Each energy had a search for lower electronic states. rev-vdW-DF2's also tested for a magnet, and the other methods have spin only where it found one. In a bond or a structure the slab's atoms are marked (s) and the layer's (l), and z is from the slab's highest atom under the layer alone. Atoms count as bonded within 1.22 times the sum of their covalent radii plus 0.1 Å, and hollows of different stacking aren't told apart. Wavenumbers are with the slab held still, so by the reduced mass the stretch of a bond to one of its atoms is too low, by up to about half where that atom is much the lighter. The layer is held still too, so the stretch of a heavy atom's bond to one of its light atoms can be several times too low. The layer's copies are spectators, and whatever the equation names is added to them. Every structure has that same count, which stay whole on the slab but are arranged anew, and its energy is taken against the layer alone, as its own search arranged it, which needn't be the lowest way. What is added can squeeze the spectators into the rest of a small cell, which can cost more than on a wide face at this coverage. Only a metal atom that is added, bare or in a complex, may bond to spectators, and not if one of its ligands is their like. Any other bond to one counts as another species, and so as another step. Whether such a layer would form, or last at a process's temperature, isn't tested here.", "the_layer_alone_in_rev-vdW-DF2": {"copies_by_their_bonds": {"C to 1 Ni (×3)": 3}}, "known_errors": ["Against 9 binding energies of H, O and small molecules on Ru, Rh and Ir, derived from measurements, the mean absolute error was 0.33 eV (29% of the mean size) in rev-vdW-DF2, 0.49 (43%) in r²SCAN+rVV10, 0.33 (29%) in optB88-vdW and 0.29 (25%) in RPBE. In rev-vdW-DF2, all of them were too strong. RPBE's error is mostly that of NH₃ and two alkanes, which it binds too weakly or not at all. In rev-vdW-DF2, 7 differences between them of over 0.2 eV (0.61 on average) were 25% off, and 100% had the right sign. So rev-vdW-DF2 missed our pass mark (0.2 eV and 25%, with differences under 50% off and 85% right in sign). Trends between faces are barely tested. No measured case had a halogen, a precursor or a large ligand, or was on Mo or a compound.", "That check is of clean faces. Among spectators only two values were checked, water's binding among O on Ru and CO's barrier to burning among O on Rh (with 0.44 of a layer, against the measured 0.5), and the mean absolute error was 0.18 eV (20% of the mean size) in rev-vdW-DF2, 0.33 (37%) in r²SCAN+rVV10, 0.18 (21%) in optB88-vdW and 0.27 (30%) in RPBE. These are too few for a pass.", "A lower arrangement may exist. A fragment that is no step's reactant has seldom had such a start.", "Of 161 random states and tops on covered faces, a search twice as long from another seed found one lower by over 0.1 eV for 29 (18%), by 1.12 eV at most, and only a higher one for 25. It found one for 1 of the 2 that had none.", "In 14 random cases with no spin in the narrower cells, VASP's r²SCAN+rVV10 gave the saddles' heights over their two ends within 0.008 eV of this program's on average (1.0% of their mean size), and 0.04 eV at worst."], "search": "The learned potential PET-MAD relaxed 64 starts, and then 32 changes to the lowest. Some were set aside, as it bonded to a spectator (5 starts). Another learned potential relaxed the lowest again. DFT relaxed 5 of the proposed structures.", "reaction": "2 HCl(g) + SiH4(g) → SiHCl2* + 2.5 H2(g)", "its_energy_eV": {"covered": {"rev-vdW-DF2": -2.67, "r²SCAN+rVV10": -2.83, "optB88-vdW": -2.76, "RPBE": -1.24, "range": "1.59 eV, 67% of their mean size (0.16 eV without RPBE)", "signs": "agree"}, "clean": {"rev-vdW-DF2": -3.38, "r²SCAN+rVV10": -3.76, "optB88-vdW": -3.24, "RPBE": -2.33}}, "rise_from_the_clean_face_eV": {"rev-vdW-DF2": 0.71, "r²SCAN+rVV10": 0.93, "optB88-vdW": 0.48, "RPBE": 1.08, "range": "0.60 eV, 75% of their mean size (0.45 eV without RPBE)", "signs": "agree"}, "in_rev-vdW-DF2": {"bonded": "Si to 1 Ni", "bonded_on_the_clean_face": "Si to 3 Ni; H to 1 Ni; Cl to 1 Ni", "bonds_to_the_slab_Å": {"Si2–Ni(s)": [2.22]}, "own_bonds_Å": {"Cl1–Si2": 2.12, "Si2–H3": 1.5, "Si2–Cl4": 2.12}, "bader_charge_e": -0.16, "bader_charges_e": {"Cl1": -0.74, "Si2": 1.97, "H3": -0.64, "Cl4": -0.75}, "work_function_eV": {"the_layer_alone": 4.24, "with_it": 4.77}, "wavenumbers_cm-1": "64 84 90 113 118 190 272 445 460 758 815 2101", "to_the_nearest_spectators_Å": ["Cl1–H(l) 2.52", "Cl1–H(l) 2.55", "Si2–H(l) 2.83"], "structure_Å": "Cl1 0.00 0.00 2.59; Si2 0.23 -1.90 1.66; H3 -0.65 -2.68 2.59; Cl4 2.13 -2.54 2.35; Ni(s) -0.02 -1.96 -0.54; H(l) -2.33 0.52 1.77; H(l) 2.28 1.13 2.42; H(l) 0.61 -4.68 2.04"}, "run_times": ["a search for a fragment's layers with the learned potential PET-MAD (152 atoms): 7,235 s on 16 vCPUs (AMD EPYC).", "anneals by molecular dynamics, and relaxations with a learned potential, and not DFT (96 atoms): 108 s on one shared H100.", "relaxations with a learned potential, and not DFT, 2 runs (96 to 100 atoms): 2 s each on one shared H100.", "rev-vdW-DF2 relaxation of a slab in our DFT code, 10 runs (96 to 100 atoms): 119 to 320 s each on 16 vCPUs (AMD EPYC, Intel Xeon).", "rev-vdW-DF2 single point on a slab in our DFT code, with a search for lower electronic states, 4 runs (96 to 100 atoms): 37 to 431 s each on 16 vCPUs (AMD EPYC, Intel Xeon).", "a search for a fragment's poses with the learned potential PET-MAD (76 atoms): 260 s on 16 vCPUs (AMD EPYC).", "a search for a fragment's poses among spectators with the learned potential PET-MAD (100 atoms): 499 s on 16 vCPUs (AMD EPYC).", "r²SCAN+rVV10 single point on a slab in our DFT code, with a search for lower electronic states, 2 runs (96 to 100 atoms): 152 to 465 s each on 16 vCPUs (AMD EPYC, Intel Xeon).", "optB88-vdW single point on a slab in our DFT code, with a search for lower electronic states, 2 runs (96 to 100 atoms): 72 to 81 s each on 16 vCPUs (AMD EPYC, Intel Xeon).", "RPBE single point on a slab in our DFT code, with a search for lower electronic states, 2 runs (96 to 100 atoms): 37 to 49 s each on 16 vCPUs (AMD EPYC).", "rev-vdW-DF2 force constants of an adsorbate by finite differences in our DFT code (100 atoms): 802 s on 16 vCPUs (Intel Xeon)."]}